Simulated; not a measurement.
{"formula": "Ca3Pt2Zn", "space_group": "Pnma", "property": "electric field gradients and quadrupole couplings", "method": {"name": "r²SCAN", "program": "dft", "known_error": "These runs use's own PAW data, which differ from the ground state's."}, "notes": ["The gradients are for atoms at rest. Vzz is the tensor's principal value of largest size. A coupling is the size of eQVzz/h, for the isotope's tabulated quadrupole moment Q (Stone, IAEA, INDC(NDS)-0833, 2021). A site's number counts its element's sites in the structure's order.", "Spin–orbit coupling is left out, which can move the gradients at and beside Pt. In our tests it moved some heavy elements' by next to nothing, and Bi's in Bi₂Se₃ by over half."], "caution": "Some of these results are doubtful; see the notes after them.", "structure": {"cell": {"a": 11.556, "b": 4.255, "c": 11.636}, "sites": [["Ca", "4c", 0.0523, 0.25, 0.1202], ["Ca", "4c", 0.1983, 0.25, 0.8115], ["Ca", "4c", 0.375, 0.25, 0.0636], ["Pt", "4c", 0.3096, 0.25, 0.4927], ["Pt", "4c", 0.4727, 0.25, 0.8173], ["Zn", "4c", 0.1279, 0.25, 0.3724]], "relaxed_in": "r²SCAN", "starting_structure": "a calculated one from the Alexandria database"}, "values": {"sites": {"Ca1": {"Vzz_1e21_V_per_m2": 1.08, "asymmetry": 0.93, "isotope": "43Ca", "quadrupole_coupling_size_MHz": 1.06, "highest_NQR_line_MHz": 0.207}, "Ca2": {"Vzz_1e21_V_per_m2": -1.86, "asymmetry": 0.57, "isotope": "43Ca", "quadrupole_coupling_size_MHz": 1.84, "highest_NQR_line_MHz": 0.38}, "Ca3": {"Vzz_1e21_V_per_m2": 2.2, "asymmetry": 0.44, "isotope": "43Ca", "quadrupole_coupling_size_MHz": 2.17, "highest_NQR_line_MHz": 0.455}, "Pt1": {"Vzz_1e21_V_per_m2": -10.1, "asymmetry": 0.28, "Vzz_axis": "towards a neighbouring Zn"}, "Pt2": {"Vzz_1e21_V_per_m2": 12.0, "asymmetry": 0.8, "Vzz_axis": "at 89° to its shortest bond (to Zn)"}, "Zn": {"Vzz_1e21_V_per_m2": 8.43, "asymmetry": 0.02, "isotope": "67Zn", "quadrupole_coupling_size_MHz": 24.9, "highest_NQR_line_MHz": 7.46}}}, "ground_state": {"method": "r²SCAN", "program": "dft", "energy_above_hull_meV_per_atom": 32, "magnetic_order": "none"}, "notes_on_the_results": {"notes": ["By Löwdin's projections in the DFT code, Pt1's d orbitals hold 9.28 electrons, and dxy + dx²−y² − (dxz + dyz)/2 − dz² is +0.03, with z along the axis of Vzz; Pt2's d orbitals hold 9.30 electrons, and dxy + dx²−y² − (dxz + dyz)/2 − dz² is −0.04, with z along the axis of Vzz. These counts move charge from anions to cations, so they compare only between sites with like neighbours, and to about 0.03 electron. A positive imbalance makes Vzz more positive, but uneven p orbitals, which aren't counted, often outweigh it.", "The gradient at Pt1 and Pt2 is what is left of large parts that cancel.", "At Ca1, Ca2, Ca3 and Zn, a coarser mesh of k-points may change the gradient by up to a quarter, or by 0.04 × 10²¹ V/m² where it is small.", "We haven't compared a gradient at Pt1 and Pt2 with measurement, so the known error doesn't cover it.", "Where the asymmetry is near 1, Vzz's sign and axis say little."]}, "run_times": {"this_property": ["r²SCAN single point with electric field gradients (24 atoms, 320 k-points): 2.2 min on 16 vCPUs (Intel Xeon).", "r²SCAN single point with electric field gradients on a coarser k-mesh as a check (24 atoms, 144 k-points): 2.9 min on 4 vCPUs (Intel Xeon).", "r²SCAN single point (24 atoms, 144 k-points): 61 s on 16 vCPUs (Intel Xeon).", "Together these used 64 vCPU-minutes."]}}